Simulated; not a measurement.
{"formula": "Ca7NbSi4O17F", "space_group": "Pc", "property": "piezoelectric response", "method": {"name": "r²SCAN, from the Berry phases and stresses of strained cells, the Born charges and the vibrations at Γ, at 0 K", "program": "dft", "known_error": "In our tests of r²SCAN on three crystals like wurtzite, d₃₃ was 2 to 20% from the measured one, and a soft crystal's coefficients, or those whose electrons' and atoms' parts largely cancel, can be much further off."}, "notes": ["The coefficients are the independent ones of one domain, in Voigt's notation, with x along a and y in the plane of a and b. e is for a held strain, and d for a free crystal. Both change sign in the inverted crystal.", "The remaining notes are on the crystal's structure and ground state.", "In a wide-gap oxide of Ti, V, Nb, Ta, Mo or W, the gap in r²SCAN is typically 0 to 15% below the measured edge of absorption, by our tests."], "values": {"largest_longitudinal_e_C_per_m2": 0.72, "largest_longitudinal_d_pC_per_N": 7.8, "largest_shear_d_pC_per_N": 15.4, "size_of_hydrostatic_d_pC_per_N": 1.2, "largest_longitudinal_g_mV_m_per_N": 65.1, "largest_thickness_coupling_k2_percent": 2.7, "largest_shear_thickness_coupling_k2_percent": 7.9, "largest_clamped_film_e31f_C_per_m2": 0.67, "largest_harvesting_figure_GPa": 3.9, "e_C_per_m2": {"e11": -0.18, "e12": 0.15, "e13": -0.02, "e15": 0.67, "e24": 0.03, "e26": 0.12, "e31": 0.11, "e32": -0.08, "e33": 0.29, "e35": 0.0}, "d_pC_per_N": {"d11": -2.1, "d12": 2.3, "d13": -0.4, "d15": 15.3, "d24": 0.7, "d26": 2.3, "d31": 0.4, "d32": -1.4, "d33": 2.2, "d35": -0.3}, "elastic_constants_GPa": {"C11": 197, "C12": 71.0, "C13": 61.8, "C22": 176, "C23": 63.0, "C33": 160, "C44": 55.0, "C55": 45.4, "C66": 51.7, "C15": 6.3, "C25": -5.4, "C35": 1.7, "C46": -2.2}}, "structure": {"cell": {"a": 7.382, "b": 10.436, "c": 10.824, "beta": 109.7}, "sites": [["Ca", "2a", 0, 0.1197, 0], ["Ca", "2a", 0.1358, 0.3345, 0.7345], ["Ca", "2a", 0.2054, 0.1479, 0.3773], ["Ca", "2a", 0.3299, 0.3643, 0.152], ["Ca", "2a", 0.5132, 0.1294, 0.9783], ["Ca", "2a", 0.647, 0.3466, 0.7478], ["Ca", "2a", 0.7135, 0.1677, 0.3908], ["Nb", "2a", 0.8258, 0.3603, 0.1271], ["Si", "2a", 0.0321, 0.4321, 0.4495], ["Si", "2a", 0.3347, 0.0535, 0.6924], ["Si", "2a", 0.4492, 0.4458, 0.4323], ["Si", "2a", 0.8959, 0.0581, 0.7018], ["O", "2a", 0.0158, 0.2805, 0.4687], ["O", "2a", 0.0565, 0.2629, 0.1862], ["O", "2a", 0.1131, 0.0306, 0.6942], ["O", "2a", 0.2602, 0.4733, 0.4776], ["O", "2a", 0.3155, 0.002, 0.5481], ["O", "2a", 0.3912, 0.2021, 0.727], ["O", "2a", 0.4181, 0.4694, 0.8011], ["O", "2a", 0.4561, 0.0348, 0.3138], ["O", "2a", 0.4541, 0.2974, 0.3941], ["O", "2a", 0.6244, 0.4877, 0.5627], ["O", "2a", 0.6418, 0.271, 0.1788], ["O", "2a", 0.7518, 0.2797, 0.9635], ["O", "2a", 0.7622, 0.0058, 0.5608], ["O", "2a", 0.8745, 0.2091, 0.7253], ["O", "2a", 0.9067, 0.4871, 0.3052], ["O", "2a", 0.9031, 0.0236, 0.3302], ["O", "2a", 1.0053, 0.4953, 0.0756], ["F", "2a", 0.233, 0.2528, 0.9564]], "relaxed_in": "r²SCAN", "starting_structure": "a measured one from the Crystallography Open Database"}, "ground_state": {"method": "r²SCAN", "program": "dft", "energy_above_hull_meV_per_atom": 0, "magnetic_order": "none"}, "notes_on_the_results": {"notes": ["The longitudinal e is largest in size along (x, y, z) = (−0.81, 0.00, 0.59), at +0.72 C/m². Of that, −0.07 comes from the electrons with the atoms held, and +0.79 from the atoms' shifts, to which the vibration at 67 cm⁻¹ (62% O, 22% Ca and 13% Si, by kinetic energy) gives +0.58.", "A plate's most nearly longitudinal thickness vibration has a coupling k² of up to 2.7%, with the plate's normal along (x, y, z) = (−0.75, 0.00, 0.66). Along it, the static permittivity with the cell held is 12.5, and the stiffness against stretching is 160 GPa. A shear thickness vibration's k² is up to 7.9%, with the normal along (x, y, z) = (1.00, 0.00, 0.04). Its motion is along (x, y, z) = (−0.07, 0.00, 1.00), with an e of 0.68 C/m² in size and a stiffness at zero field of 45.0 GPa. The static permittivity along that normal is 13.3.", "In a film that its substrate holds in the plane, the transverse coefficient e₃₁,f, which is the charge on its faces for a stretch in the plane, is up to 0.67 C/m² in size, with the film's normal along (x, y, z) = (0.81, 0.00, 0.59). With that normal, e₃₁,f is −0.67 C/m² for a stretch along (x, y, z) = (−0.59, 0.00, 0.81), against −0.10 for one across that. Of the −0.67, +0.12 comes from the electrons with the atoms held, and −0.79 from the atoms' shifts, to which the vibration at 67 cm⁻¹ (62% O, 22% Ca and 13% Si, by kinetic energy) gives −0.64. The harvesting figure e₃₁,f²/ε is up to 3.9 GPa, with the normal along (x, y, z) = (0.79, 0.00, 0.61), where the film's relative permittivity is 12.8.", "In size, the largest longitudinal d is 7.8 pC/N, along (x, y, z) = (−0.82, 0.00, 0.57). The largest voltage coefficient g of a plate with electrodes on its faces, which is d over the free crystal's permittivity, both along its normal, is 65.1 mV m/N, along (x, y, z) = (−0.79, 0.00, 0.62). The largest shear coefficient of any cut is 15.4 pC/N in size, with the field along (x, y, z) = (1.00, 0.00, 0.05), and the shear in a plane that contains the field. The hydrostatic coefficient, which is the polarisation that an equal pressure on all sides gives, is 1.2 pC/N in size."]}, "run_times": {"this_property": ["r²SCAN DFPT Γ-point phonons, permittivity and Born charges with their ground state (60 atoms, 20 k-points, further k-points of its own for the field's response): 9.6 min on 16 vCPUs (AMD EPYC).", "r²SCAN single point with Berry-phase polarisation, 9 runs (60 atoms, 36 k-points): 41 to 64 s each on 16 vCPUs (Intel Xeon), summing to 8.0 min.", "Together these used 4.7 vCPU-hours."]}}